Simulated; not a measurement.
{"formula": "TlSrTaS4", "space_group": "P2_1/m", "property": "effective masses", "method": {"name": "r²SCAN+rVV10 without spin–orbit coupling or phonons, as the bare bands' conductivity masses, averaged over each edge's carriers at 300 K", "program": "The DFT code and BoltzTraP2 26.3.1", "known_error": "In our tests against HSE06 with spin–orbit coupling, r²SCAN's mean masses were 8% off for the electrons of 12 semiconductors and 13% off for the holes of nine, which were mostly too light."}, "notes": ["A carrier's mass is the harmonic mean over directions.", "The distance to the next band is the least at one k-point, among the states within 0.1 eV of the edge.", "Spin–orbit coupling on its heavy atoms can change the masses markedly.", "Coordinates of k are in the reciprocal axes of the conventional cell.", "The remaining notes are on the crystal's structure and ground state.", "The gap in r²SCAN+rVV10 is typically 20 to 30% too narrow, by our tests."], "caution": "Some of these results are doubtful; see the notes after them.", "values": {"electron_mass_mₑ": 1.1, "electron_masses_by_direction_mₑ": {"along b": 0.63, "at 18° from [10−1]": 1.0, "at 5° from [101]": 4.9}, "electron_density_of_states_mass_mₑ": 1.4, "effective_density_of_conduction_states_at_300_K_per_cm3": 4.3e+19, "conduction_bottom_at": "Γ", "distance_to_the_next_conduction_band_eV": 0.2, "hole_mass_mₑ": 1.3, "hole_masses_by_direction_mₑ": {"along b": 0.54, "along [10−1]": 3.3, "at 13° from [101]": 8.3}, "hole_density_of_states_mass_mₑ": 3.5, "effective_density_of_valence_states_at_300_K_per_cm3": 1.6e+20, "valence_top_at": "Γ", "distance_to_the_next_valence_band_eV": 0.03}, "structure": {"cell": {"a": 7.011, "b": 6.821, "c": 8.623, "beta": 107.68}, "sites": [["Tl", "2e", 0.229, 0.25, 0.4345], ["Sr", "2e", 0.2655, 0.25, 0.943], ["Ta", "2e", 0.7137, 0.25, 0.8088], ["S", "2e", 0.9051, 0.25, 0.073], ["S", "2e", 0.9081, 0.25, 0.6412], ["S", "4f", 0.4987, 0.0093, 0.2361]], "relaxed_in": "r²SCAN+rVV10", "starting_structure": "a calculated one from the Alexandria database"}, "ground_state": {"method": "r²SCAN+rVV10", "program": "dft", "energy_above_hull_meV_per_atom": 24, "magnetic_order": "none"}, "notes_on_the_results": {"notes": ["With spin–orbit coupling the conduction bottom is at a point near k = (0.08, 0, 0.25), so the electrons' masses may differ from these.", "With spin–orbit coupling the valence top is at a point near k = (0.17, 0, 0), so the holes' masses may differ from these."]}, "run_times": {"this_property": ["r²SCAN+rVV10 single point with band energies, 5 runs (14 atoms, 24 k-points): from 9 s (bands at 42 k-points) to 24 s (bands at 320 k-points) on 16 vCPUs, summing to 83 s.", "r²SCAN+rVV10 single point with band energies (14 atoms, 24 k-points, bands at 1 k-point): 9 s on 4 vCPUs (Intel Xeon).", "BoltzTraP2, band interpolation and Boltzmann transport (14 atoms, 8 bands, 543 irreducible k-points): 3 s on 4 vCPUs (AMD EPYC).", "Together these used 23 vCPU-minutes."]}}